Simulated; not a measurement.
{"formula": "SrZnV2O7", "space_group": "P2_1/c", "property": "infrared spectrum", "method": {"name": "r²SCAN, from the harmonic vibrations at Γ and the Born charges", "program": "dft", "known_error": "In our tests of r²SCAN on 200 measured infrared and Raman lines of 41 crystals, half of the frequencies were within 1.6% and nine in ten within 7%, soft ones worst, but no intensity was compared with a measurement."}, "notes": ["By symmetry, the optical modes are 33Ag + 33Bg, seen in Raman spectra alone; and 32Au + 31Bu, seen in infrared spectra alone.", "Only a few kinds of bond are examined in naming a mode's motion, so it may also stretch others.", "The lines are at their harmonic, transverse frequencies. Stability away from Γ wasn't calculated. Intensities are areas, averaged over directions and for a mole of the formula as it's written. A relative one has the largest as 100, and is null where symmetry forbids the line. Brackets give the direction of the field that is absorbed. Only the main shares of the kinetic energy are given.", "The remaining notes are on the crystal's structure and ground state.", "In our tests on thirteen oxides of pentavalent V, the gap in r²SCAN was from 13% narrower than the measured one to 30% wider, and more often wider."], "values": {"infrared_active_lines": 63, "strongest_line_cm-1": 717, "its_intensity_km_per_mol": 2193, "total_intensity_km_per_mol": 8822, "highest_polar_longitudinal_frequency_cm-1": 989, "lines": [{"frequency_cm-1": 65, "symmetry": "Ag", "relative_intensity": null, "raman_active": true, "kinetic_energy": "Zn 40%, O 25%, V 19%"}, {"frequency_cm-1": 72, "symmetry": "Bg", "relative_intensity": null, "raman_active": true, "kinetic_energy": "Zn 41%, O 35%, V 22%"}, {"frequency_cm-1": 75, "symmetry": "Au (∥ b)", "relative_intensity": 0, "raman_active": false, "kinetic_energy": "Sr 58%, O 21%, V 16%"}, {"frequency_cm-1": 82, "symmetry": "Bu (⊥ b)", "relative_intensity": 0, "raman_active": false, "kinetic_energy": "Sr 57%, O 22%, V 18%"}, {"frequency_cm-1": 84, "symmetry": "Ag", "relative_intensity": null, "raman_active": true, "kinetic_energy": "O 38%, Sr 25%, V 22%"}, {"frequency_cm-1": 87, "symmetry": "Bu (⊥ b)", "relative_intensity": 0, "raman_active": false, "kinetic_energy": "Zn 52%, O 20%, V 16%"}, {"frequency_cm-1": 92, "symmetry": "Bg", "relative_intensity": null, "raman_active": true, "kinetic_energy": "O 34%, Sr 32%, Zn 19%"}, {"frequency_cm-1": 95, "symmetry": "Bg", "relative_intensity": null, "raman_active": true, "kinetic_energy": "Zn 47%, O 29%"}, {"frequency_cm-1": 96, "symmetry": "Ag", "relative_intensity": null, "raman_active": true, "kinetic_energy": "O 69%"}, {"frequency_cm-1": 99, "symmetry": "Au (∥ b)", "relative_intensity": 0, "raman_active": false, "kinetic_energy": "O 36%, Sr 30%, Zn 18%"}, {"frequency_cm-1": 102, "symmetry": "Bu (⊥ b)", "relative_intensity": 0, "raman_active": false, "kinetic_energy": "O 41%, Sr 27%, Zn 24%"}, {"frequency_cm-1": 102, "symmetry": "Bg", "relative_intensity": null, "raman_active": true, "kinetic_energy": "Sr 56%, V 20%, O 19%"}, {"frequency_cm-1": 104, "symmetry": "Ag", "relative_intensity": null, "raman_active": true, "kinetic_energy": "Sr 63%, V 15%"}, {"frequency_cm-1": 105, "symmetry": "Bg", "relative_intensity": null, "raman_active": true, "kinetic_energy": "Sr 61%, O 22%"}, {"frequency_cm-1": 106, "symmetry": "Au (∥ b)", "relative_intensity": 0, "raman_active": false, "kinetic_energy": "O 55%, Sr 28%"}, {"frequency_cm-1": 114, "symmetry": "Ag", "relative_intensity": null, "raman_active": true, "kinetic_energy": "Sr 44%, Zn 27%, O 17%"}, {"frequency_cm-1": 119, "symmetry": "Bu (⊥ b)", "relative_intensity": 0, "raman_active": false, "kinetic_energy": "O 84%", "motion": "bends V₂O₇ groups"}, {"frequency_cm-1": 120, "symmetry": "Bg", "relative_intensity": null, "raman_active": true, "kinetic_energy": "O 49%, Zn 20%, V 19%"}, {"frequency_cm-1": 121, "symmetry": "Au (∥ b)", "relative_intensity": 0, "raman_active": false, "kinetic_energy": "O 35%, V 26%, Sr 25%"}, {"frequency_cm-1": 127, "symmetry": "Ag", "relative_intensity": null, "raman_active": true, "kinetic_energy": "O 35%, Sr 29%, V 28%"}, {"frequency_cm-1": 128, "symmetry": "Au (∥ b)", "relative_intensity": 0, "raman_active": false, "kinetic_energy": "Zn 55%, O 25%, V 18%"}, {"frequency_cm-1": 128, "symmetry": "Bu (⊥ b)", "relative_intensity": 0, "raman_active": false, "kinetic_energy": "O 54%, Sr 23%, V 15%"}, {"frequency_cm-1": 129, "symmetry": "Bg", "relative_intensity": null, "raman_active": true, "kinetic_energy": "O 50%, Sr 28%, V 20%"}, {"frequency_cm-1": 133, "symmetry": "Ag", "relative_intensity": null, "raman_active": true, "kinetic_energy": "Sr 45%, Zn 33%"}, {"frequency_cm-1": 136, "symmetry": "Bu (⊥ b)", "relative_intensity": 4, "raman_active": false, "kinetic_energy": "Sr 66%"}, {"frequency_cm-1": 137, "symmetry": "Au (∥ b)", "relative_intensity": 0, "raman_active": false, "kinetic_energy": "Sr 38%, O 27%, Zn 26%"}, {"frequency_cm-1": 140, "symmetry": "Bg", "relative_intensity": null, "raman_active": true, "kinetic_energy": "O 46%, Sr 39%"}, {"frequency_cm-1": 145, "symmetry": "Ag", "relative_intensity": null, "raman_active": true, "kinetic_energy": "O 56%, Sr 17%, V 16%"}, {"frequency_cm-1": 148, "symmetry": "Bg", "relative_intensity": null, "raman_active": true, "kinetic_energy": "O 55%, Zn 26%"}, {"frequency_cm-1": 149, "symmetry": "Bu (⊥ b)", "relative_intensity": 7, "raman_active": false, "kinetic_energy": "O 50%, Zn 28%"}, {"frequency_cm-1": 150, "symmetry": "Au (∥ b)", "relative_intensity": 0, "raman_active": false, "kinetic_energy": "Zn 46%, O 19%, Sr 18%"}, {"frequency_cm-1": 153, "symmetry": "Au (∥ b)", "relative_intensity": 3, "raman_active": false, "kinetic_energy": "O 46%, Sr 23%, V 22%"}, {"frequency_cm-1": 158, "symmetry": "Bu (⊥ b)", "relative_intensity": 1, "raman_active": false, "kinetic_energy": "O 68%, V 23%", "motion": "bends V₂O₇ groups"}, {"frequency_cm-1": 164, "symmetry": "Ag", "relative_intensity": null, "raman_active": true, "kinetic_energy": "Zn 41%, O 37%, V 18%"}, {"frequency_cm-1": 168, "symmetry": "Bg", "relative_intensity": null, "raman_active": true, "kinetic_energy": "O 52%, V 36%"}, {"frequency_cm-1": 168, "symmetry": "Au (∥ b)", "relative_intensity": 0, "raman_active": false, "kinetic_energy": "O 65%, V 26%", "motion": "bends V₂O₇ groups"}, {"frequency_cm-1": 175, "symmetry": "Ag", "relative_intensity": null, "raman_active": true, "kinetic_energy": "O 47%, Zn 28%, V 23%"}, {"frequency_cm-1": 181, "symmetry": "Au (∥ b)", "relative_intensity": 10, "raman_active": false, "kinetic_energy": "O 52%, Zn 29%"}, {"frequency_cm-1": 184, "symmetry": "Ag", "relative_intensity": null, "raman_active": true, "kinetic_energy": "O 54%, V 24%, Zn 17%"}, {"frequency_cm-1": 191, "symmetry": "Bu (⊥ b)", "relative_intensity": 4, "raman_active": false, "kinetic_energy": "O 41%, Zn 29%, V 28%"}, {"frequency_cm-1": 192, "symmetry": "Bg", "relative_intensity": null, "raman_active": true, "kinetic_energy": "O 58%, V 17%, Zn 15%"}, {"frequency_cm-1": 194, "symmetry": "Ag", "relative_intensity": null, "raman_active": true, "kinetic_energy": "O 58%, Zn 17%, V 16%"}, {"frequency_cm-1": 199, "symmetry": "Bg", "relative_intensity": null, "raman_active": true, "kinetic_energy": "O 47%, Zn 27%, V 22%"}, {"frequency_cm-1": 202, "symmetry": "Bu (⊥ b)", "relative_intensity": 0, "raman_active": false, "kinetic_energy": "O 58%, Sr 18%, V 18%", "motion": "turns V₂O₇ groups"}, {"frequency_cm-1": 205, "symmetry": "Bu (⊥ b)", "relative_intensity": 0, "raman_active": false, "kinetic_energy": "O 45%, V 26%, Zn 19%"}, {"frequency_cm-1": 206, "symmetry": "Au (∥ b)", "relative_intensity": 5, "raman_active": false, "kinetic_energy": "O 55%, Sr 24%, V 15%"}, {"frequency_cm-1": 211, "symmetry": "Bg", "relative_intensity": null, "raman_active": true, "kinetic_energy": "O 46%, Zn 20%, V 18%"}, {"frequency_cm-1": 215, "symmetry": "Ag", "relative_intensity": null, "raman_active": true, "kinetic_energy": "O 53%, V 22%"}, {"frequency_cm-1": 218, "symmetry": "Bg", "relative_intensity": null, "raman_active": true, "kinetic_energy": "O 53%, V 31%, Zn 15%"}, {"frequency_cm-1": 220, "symmetry": "Au (∥ b)", "relative_intensity": 4, "raman_active": false, "kinetic_energy": "O 63%, Zn 21%"}, {"frequency_cm-1": 223, "symmetry": "Ag", "relative_intensity": null, "raman_active": true, "kinetic_energy": "O 81%", "motion": "bends V₂O₇ groups"}, {"frequency_cm-1": 228, "symmetry": "Bu (⊥ b)", "relative_intensity": 3, "raman_active": false, "kinetic_energy": "O 42%, Zn 35%, V 18%"}, {"frequency_cm-1": 231, "symmetry": "Au (∥ b)", "relative_intensity": 0, "raman_active": false, "kinetic_energy": "O 68%, V 24%", "motion": "bends V₂O₇ groups"}, {"frequency_cm-1": 233, "symmetry": "Ag", "relative_intensity": null, "raman_active": true, "kinetic_energy": "O 69%, V 19%"}, {"frequency_cm-1": 246, "symmetry": "Bg", "relative_intensity": null, "raman_active": true, "kinetic_energy": "O 66%"}, {"frequency_cm-1": 247, "symmetry": "Bu (⊥ b)", "relative_intensity": 0, "raman_active": false, "kinetic_energy": "O 61%, Zn 16%"}, {"frequency_cm-1": 253, "symmetry": "Au (∥ b)", "relative_intensity": 0, "raman_active": false, "kinetic_energy": "O 70%, V 19%", "motion": "bends V₂O₇ groups"}, {"frequency_cm-1": 257, "symmetry": "Au (∥ b)", "relative_intensity": 2, "raman_active": false, "kinetic_energy": "O 87%", "motion": "bends V₂O₇ groups"}, {"frequency_cm-1": 271, "symmetry": "Ag", "relative_intensity": null, "raman_active": true, "kinetic_energy": "O 76%, V 18%", "motion": "bends V₂O₇ groups"}, {"frequency_cm-1": 272, "symmetry": "Bg", "relative_intensity": null, "raman_active": true, "kinetic_energy": "O 84%", "motion": "bends V₂O₇ groups"}, {"frequency_cm-1": 279, "symmetry": "Bu (⊥ b)", "relative_intensity": 1, "raman_active": false, "kinetic_energy": "O 90%", "motion": "bends V₂O₇ groups"}, {"frequency_cm-1": 290, "symmetry": "Au (∥ b)", "relative_intensity": 0, "raman_active": false, "kinetic_energy": "O 78%, V 18%", "motion": "bends V₂O₇ groups"}, {"frequency_cm-1": 291, "symmetry": "Bg", "relative_intensity": null, "raman_active": true, "kinetic_energy": "O 80%", "motion": "bends V₂O₇ groups"}, {"frequency_cm-1": 292, "symmetry": "Bu (⊥ b)", "relative_intensity": 0, "raman_active": false, "kinetic_energy": "O 70%, V 27%", "motion": "bends V₂O₇ groups"}, {"frequency_cm-1": 304, "symmetry": "Ag", "relative_intensity": null, "raman_active": true, "kinetic_energy": "O 80%", "motion": "bends V₂O₇ groups"}, {"frequency_cm-1": 308, "symmetry": "Bu (⊥ b)", "relative_intensity": 1, "raman_active": false, "kinetic_energy": "O 83%, V 16%", "motion": "bends V₂O₇ groups"}, {"frequency_cm-1": 308, "symmetry": "Au (∥ b)", "relative_intensity": 0, "raman_active": false, "kinetic_energy": "O 74%, V 22%", "motion": "bends V₂O₇ groups"}, {"frequency_cm-1": 312, "symmetry": "Ag", "relative_intensity": null, "raman_active": true, "kinetic_energy": "O 89%", "motion": "bends V₂O₇ groups"}, {"frequency_cm-1": 312, "symmetry": "Ag", "relative_intensity": null, "raman_active": true, "kinetic_energy": "O 88%", "motion": "bends V₂O₇ groups"}, {"frequency_cm-1": 315, "symmetry": "Bu (⊥ b)", "relative_intensity": 4, "raman_active": false, "kinetic_energy": "O 86%", "motion": "bends V₂O₇ groups"}, {"frequency_cm-1": 318, "symmetry": "Bg", "relative_intensity": null, "raman_active": true, "kinetic_energy": "O 80%, V 16%", "motion": "bends V₂O₇ groups"}, {"frequency_cm-1": 324, "symmetry": "Au (∥ b)", "relative_intensity": 0, "raman_active": false, "kinetic_energy": "O 86%", "motion": "bends V₂O₇ groups"}, {"frequency_cm-1": 337, "symmetry": "Au (∥ b)", "relative_intensity": 0, "raman_active": false, "kinetic_energy": "O 93%", "motion": "bends V₂O₇ groups"}, {"frequency_cm-1": 344, "symmetry": "Ag", "relative_intensity": null, "raman_active": true, "kinetic_energy": "O 90%", "motion": "bends V₂O₇ groups"}, {"frequency_cm-1": 344, "symmetry": "Bu (⊥ b)", "relative_intensity": 0, "raman_active": false, "kinetic_energy": "O 92%", "motion": "bends V₂O₇ groups"}, {"frequency_cm-1": 348, "symmetry": "Bg", "relative_intensity": null, "raman_active": true, "kinetic_energy": "O 83%", "motion": "bends V₂O₇ groups"}, {"frequency_cm-1": 353, "symmetry": "Au (∥ b)", "relative_intensity": 0, "raman_active": false, "kinetic_energy": "O 88%", "motion": "bends V₂O₇ groups"}, {"frequency_cm-1": 359, "symmetry": "Bg", "relative_intensity": null, "raman_active": true, "kinetic_energy": "O 92%", "motion": "bends V₂O₇ groups"}, {"frequency_cm-1": 361, "symmetry": "Au (∥ b)", "relative_intensity": 1, "raman_active": false, "kinetic_energy": "O 77%, V 19%", "motion": "bends V₂O₇ groups"}, {"frequency_cm-1": 362, "symmetry": "Ag", "relative_intensity": null, "raman_active": true, "kinetic_energy": "O 87%", "motion": "bends V₂O₇ groups"}, {"frequency_cm-1": 364, "symmetry": "Bu (⊥ b)", "relative_intensity": 0, "raman_active": false, "kinetic_energy": "O 93%", "motion": "bends V₂O₇ groups"}, {"frequency_cm-1": 368, "symmetry": "Bg", "relative_intensity": null, "raman_active": true, "kinetic_energy": "O 92%", "motion": "bends V₂O₇ groups"}, {"frequency_cm-1": 373, "symmetry": "Bg", "relative_intensity": null, "raman_active": true, "kinetic_energy": "O 83%, V 15%", "motion": "bends V₂O₇ groups"}, {"frequency_cm-1": 374, "symmetry": "Ag", "relative_intensity": null, "raman_active": true, "kinetic_energy": "O 86%", "motion": "bends V₂O₇ groups"}, {"frequency_cm-1": 377, "symmetry": "Au (∥ b)", "relative_intensity": 1, "raman_active": false, "kinetic_energy": "O 95%", "motion": "bends V₂O₇ groups"}, {"frequency_cm-1": 393, "symmetry": "Bu (⊥ b)", "relative_intensity": 0, "raman_active": false, "kinetic_energy": "O 85%", "motion": "bends V₂O₇ groups"}, {"frequency_cm-1": 404, "symmetry": "Bu (⊥ b)", "relative_intensity": 1, "raman_active": false, "kinetic_energy": "O 89%", "motion": "bends V₂O₇ groups"}, {"frequency_cm-1": 408, "symmetry": "Ag", "relative_intensity": null, "raman_active": true, "kinetic_energy": "O 83%", "motion": "bends V₂O₇ groups"}, {"frequency_cm-1": 409, "symmetry": "Bg", "relative_intensity": null, "raman_active": true, "kinetic_energy": "O 80%", "motion": "bends V₂O₇ groups"}, {"frequency_cm-1": 412, "symmetry": "Bg", "relative_intensity": null, "raman_active": true, "kinetic_energy": "O 91%", "motion": "bends V₂O₇ groups"}, {"frequency_cm-1": 413, "symmetry": "Ag", "relative_intensity": null, "raman_active": true, "kinetic_energy": "O 92%", "motion": "bends V₂O₇ groups"}, {"frequency_cm-1": 423, "symmetry": "Bu (⊥ b)", "relative_intensity": 6, "raman_active": false, "kinetic_energy": "O 80%", "motion": "bends V₂O₇ groups"}, {"frequency_cm-1": 423, "symmetry": "Au (∥ b)", "relative_intensity": 0, "raman_active": false, "kinetic_energy": "O 89%", "motion": "bends V₂O₇ groups"}, {"frequency_cm-1": 430, "symmetry": "Ag", "relative_intensity": null, "raman_active": true, "kinetic_energy": "O 73%, V 20%", "motion": "bends V₂O₇ groups"}, {"frequency_cm-1": 430, "symmetry": "Bu (⊥ b)", "relative_intensity": 3, "raman_active": false, "kinetic_energy": "O 74%, V 24%", "motion": "bends V₂O₇ groups"}, {"frequency_cm-1": 442, "symmetry": "Bg", "relative_intensity": null, "raman_active": true, "kinetic_energy": "O 79%, V 20%", "motion": "bends V₂O₇ groups"}, {"frequency_cm-1": 448, "symmetry": "Au (∥ b)", "relative_intensity": 0, "raman_active": false, "kinetic_energy": "O 70%, V 24%", "motion": "bends V₂O₇ groups"}, {"frequency_cm-1": 570, "symmetry": "Au (∥ b)", "relative_intensity": 2, "raman_active": false, "kinetic_energy": "O 65%, V 34%", "motion": "stretches V–O symmetrically"}, {"frequency_cm-1": 580, "symmetry": "Bg", "relative_intensity": null, "raman_active": true, "kinetic_energy": "O 64%, V 36%", "motion": "stretches V–O symmetrically"}, {"frequency_cm-1": 582, "symmetry": "Ag", "relative_intensity": null, "raman_active": true, "kinetic_energy": "O 61%, V 39%", "motion": "stretches V–O symmetrically"}, {"frequency_cm-1": 583, "symmetry": "Bu (⊥ b)", "relative_intensity": 1, "raman_active": false, "kinetic_energy": "O 62%, V 38%", "motion": "stretches V–O symmetrically"}, {"frequency_cm-1": 712, "symmetry": "Ag", "relative_intensity": null, "raman_active": true, "kinetic_energy": "O 75%, V 25%", "motion": "stretches V–O"}, {"frequency_cm-1": 717, "symmetry": "Bu (⊥ b)", "relative_intensity": 100, "raman_active": false, "kinetic_energy": "O 76%, V 24%", "motion": "stretches V–O antisymmetrically"}, {"frequency_cm-1": 741, "symmetry": "Bg", "relative_intensity": null, "raman_active": true, "kinetic_energy": "O 72%, V 28%", "motion": "stretches V–O antisymmetrically"}, {"frequency_cm-1": 781, "symmetry": "Bu (⊥ b)", "relative_intensity": 78, "raman_active": false, "kinetic_energy": "O 68%, V 32%", "motion": "stretches V–O antisymmetrically"}, {"frequency_cm-1": 785, "symmetry": "Au (∥ b)", "relative_intensity": 24, "raman_active": false, "kinetic_energy": "O 69%, V 31%", "motion": "stretches V–O antisymmetrically"}, {"frequency_cm-1": 804, "symmetry": "Ag", "relative_intensity": null, "raman_active": true, "kinetic_energy": "O 68%, V 32%", "motion": "stretches V–O antisymmetrically"}, {"frequency_cm-1": 808, "symmetry": "Au (∥ b)", "relative_intensity": 15, "raman_active": false, "kinetic_energy": "O 76%, V 24%", "motion": "stretches V–O antisymmetrically"}, {"frequency_cm-1": 810, "symmetry": "Bg", "relative_intensity": null, "raman_active": true, "kinetic_energy": "O 68%, V 32%", "motion": "stretches V–O antisymmetrically"}, {"frequency_cm-1": 828, "symmetry": "Ag", "relative_intensity": null, "raman_active": true, "kinetic_energy": "O 68%, V 32%", "motion": "stretches V–O antisymmetrically"}, {"frequency_cm-1": 831, "symmetry": "Au (∥ b)", "relative_intensity": 8, "raman_active": false, "kinetic_energy": "O 67%, V 33%", "motion": "stretches V–O antisymmetrically"}, {"frequency_cm-1": 843, "symmetry": "Au (∥ b)", "relative_intensity": 39, "raman_active": false, "kinetic_energy": "O 66%, V 34%", "motion": "stretches V–O antisymmetrically"}, {"frequency_cm-1": 843, "symmetry": "Ag", "relative_intensity": null, "raman_active": true, "kinetic_energy": "O 69%, V 31%", "motion": "stretches V–O antisymmetrically"}, {"frequency_cm-1": 855, "symmetry": "Bu (⊥ b)", "relative_intensity": 11, "raman_active": false, "kinetic_energy": "O 74%, V 26%", "motion": "stretches V–O antisymmetrically"}, {"frequency_cm-1": 866, "symmetry": "Bg", "relative_intensity": null, "raman_active": true, "kinetic_energy": "O 74%, V 26%", "motion": "stretches V–O antisymmetrically"}, {"frequency_cm-1": 876, "symmetry": "Bu (⊥ b)", "relative_intensity": 4, "raman_active": false, "kinetic_energy": "O 71%, V 28%", "motion": "stretches V–O antisymmetrically"}, {"frequency_cm-1": 877, "symmetry": "Bg", "relative_intensity": null, "raman_active": true, "kinetic_energy": "O 75%, V 25%", "motion": "stretches V–O antisymmetrically"}, {"frequency_cm-1": 882, "symmetry": "Ag", "relative_intensity": null, "raman_active": true, "kinetic_energy": "O 90%", "motion": "stretches V–O"}, {"frequency_cm-1": 887, "symmetry": "Bu (⊥ b)", "relative_intensity": 5, "raman_active": false, "kinetic_energy": "O 88%", "motion": "stretches V–O"}, {"frequency_cm-1": 887, "symmetry": "Bg", "relative_intensity": null, "raman_active": true, "kinetic_energy": "O 93%", "motion": "stretches V–O"}, {"frequency_cm-1": 891, "symmetry": "Au (∥ b)", "relative_intensity": 0, "raman_active": false, "kinetic_energy": "O 93%", "motion": "stretches V–O"}, {"frequency_cm-1": 913, "symmetry": "Ag", "relative_intensity": null, "raman_active": true, "kinetic_energy": "O 81%, V 19%", "motion": "stretches V–O"}, {"frequency_cm-1": 920, "symmetry": "Au (∥ b)", "relative_intensity": 7, "raman_active": false, "kinetic_energy": "O 85%", "motion": "stretches V–O"}, {"frequency_cm-1": 929, "symmetry": "Bu (⊥ b)", "relative_intensity": 9, "raman_active": false, "kinetic_energy": "O 76%, V 24%", "motion": "stretches V–O antisymmetrically"}, {"frequency_cm-1": 936, "symmetry": "Bg", "relative_intensity": null, "raman_active": true, "kinetic_energy": "O 73%, V 27%", "motion": "stretches V–O antisymmetrically"}, {"frequency_cm-1": 942, "symmetry": "Bu (⊥ b)", "relative_intensity": 17, "raman_active": false, "kinetic_energy": "O 82%, V 18%", "motion": "stretches V–O"}, {"frequency_cm-1": 949, "symmetry": "Au (∥ b)", "relative_intensity": 12, "raman_active": false, "kinetic_energy": "O 75%, V 24%", "motion": "stretches V–O antisymmetrically"}, {"frequency_cm-1": 961, "symmetry": "Ag", "relative_intensity": null, "raman_active": true, "kinetic_energy": "O 80%, V 20%", "motion": "stretches V–O"}, {"frequency_cm-1": 964, "symmetry": "Bg", "relative_intensity": null, "raman_active": true, "kinetic_energy": "O 80%, V 20%", "motion": "stretches V–O"}]}, "structure": {"cell": {"a": 7.443, "b": 6.67, "c": 13.38, "beta": 117.52}, "sites": [["Sr", "4e", 0.2281, 0.1494, 0.4766], ["Zn", "4e", 0.2093, 0.1088, 0.7329], ["V", "4e", 0.2177, 0.6553, 0.4614], ["V", "4e", 0.3059, 0.5895, 0.7204], ["O", "4e", 0.0168, 0.6789, 0.9202], ["O", "4e", 0.1696, 0.6978, 0.1938], ["O", "4e", 0.2004, 0.0278, 0.8703], ["O", "4e", 0.2283, 0.0872, 0.2819], ["O", "4e", 0.2541, 0.5068, 0.5805], ["O", "4e", 0.4146, 0.698, 0.9927], ["O", "4e", 0.4416, 0.132, 0.6999]], "relaxed_in": "r²SCAN", "starting_structure": "a calculated one from the Materials Project"}, "ground_state": {"method": "r²SCAN", "program": "dft", "energy_above_hull_meV_per_atom": 0, "magnetic_order": "none"}, "notes_on_the_results": {"notes": ["The Born charges, as means over directions and each element's atoms, are 2.80 for Sr, 2.70 for Zn, 3.77 for V and −1.86 for O. A line's dipole needn't follow from the mean Born charges, since their principal values run from 2.17 to 3.33 for Zn and from −4.51 to −0.66 for O."]}, "run_times": {"this_property": ["r²SCAN DFPT Γ-point phonons, permittivity and Born charges with their ground state (44 atoms, 18 k-points, further k-points of its own for the field's response): 2.6 min on 16 vCPUs (AMD EPYC)."]}}